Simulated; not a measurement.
{"property": "formation energy and charge levels of a defect in a 2D semiconductor or insulator", "host": "monolayer HfS₂ (1T)", "formula": "HfS2", "defect": "O on a site of S", "symbol": "O_S", "series": ["Atoms on a site of S, in monolayer HfS₂, with what is put in changing", "Monolayers with O on the site of an anion, with the host changing"], "method": "Plane-wave PAW DFT in our DFT code, on a free-standing monolayer that repeats only in its plane, with no symmetry and no vibrations. r²SCAN+rVV10 made 51 rough relaxations in a cell of 36 sites at one k-point, from different sites, remade bonds, random moves and net spins, and from the lowest neutral shapes among 120 relaxations in the learned potential PET-MAD and in another. r²SCAN+rVV10 relaxed the lowest few at each charge in the main cell of 108 sites at Γ, and HSE06, which has no dispersion here, relaxed the lowest few of those, and each charge's shape at the next. r²SCAN+rVV10 also tried HSE06's lowest. rev-vdW-DF2 relaxed only r²SCAN+rVV10's lowest, or failing that HSE06's. Each of these three functionals has its own lattice, which is held. Forces were brought under 0.025 eV/Å. The charges from −2 to +2 were tried. The screened hybrid is a single point on HSE06's structure. It is r²SCAN with a share of exact exchange that follows the sheet's calculated screening, from 10% at short range to 100% at long range. Spin–orbit coupling is only in the values that name it, which are single points with any moment along the normal. Each listed charge's lowest state in the main cell was tested by our DFT code's search for lower electronic states. A charged cell is corrected to a lone defect by our own form of the dielectric-slab correction (after Komsa and others, Phys. Rev. X 4, 031044), with r²SCAN+rVV10's static polarisabilities and the far atoms' potentials.", "lab_check_and_known_error": "This kind missed its lab check for levels, sites and ionisation energies, and passed it for the type of doping. The levels were measured by tunnelling in Mo and W dichalcogenides on substrates, while these sheets are free, and are themselves uncertain by 0.1 to 0.35 eV. With spin–orbit shifts added, HSE06's one-electron levels missed 21 measured depths by 0.30 eV on average (14% of the gap, against a mark of 10%), mostly by being shallower, and ordered 87% of clearly different pairs rightly. Its charge transition levels missed 12 by 0.29 eV (15%), the screened hybrid's by 0.27 (14%), and both ordered only 55% rightly. HSE06 had the measured type of doping in 24 of 26 cases, and the site, shape or spin in 10 of 14, some of them measured on thicker crystals, and two hosts' ionisation energies missed by 3% on average. Before doubtful measurements were set aside those were 25 of 29, 10 of 15 and, for three hosts, 6%. No formation energy was checked against a measurement. In r²SCAN+rVV10, and mostly in Mo and W dichalcogenides, a cell about twice as large moved formation energies and levels by 0.02 eV on average (under 1% of the mean energy or gap), though a shallow carrier's can move by 0.2. In that functional VASP repeated 49 formation energies to 0.02 eV on average (0.7% of their mean size), and 99 levels to under 0.01 eV (0.3% of the gap). In 59 cases from across this kind, a search with three times the starts found an HSE06 state that was over 0.1 eV lower (4% of a typical gap) at 10 of 195 charges, by up to 0.85 eV, though at none in a Mo or W dichalcogenide.", "definitions": "A defect counts as named while its guests stay near their sites and no other atom leaves its own by most of a bond. Other defects of the same atoms, such as swaps, weren't searched in full. Charge transition levels are thermodynamic, between the lowest shapes and spins found at each charge, and include the weakly screened energy of charging a sheet in vacuum. Of the band gaps, only the screened hybrid's and G₀W₀'s have that energy too, so a level just beyond another method's edge (a negative depth) can be inside a free sheet's gap. The screened hybrid's depths can be a few tenths of an eV too large, as its gap is mostly wider than G₀W₀'s and lacks spin–orbit coupling. A substrate or a dielectric would narrow the gap, and make donors and acceptors shallower. A carrier spreads over the cell if its mean weight on the outer half of the atoms is over 60% of that on all. A charge that is only such a carrier isn't counted, and a method that doesn't hold a charge has no value for its levels. A defect that is positive at mid-gap acts as a donor, and one that is negative as an acceptor, while a neutral one may still be a deep trap. There two charges are given where a level lies within 0.1 eV, and a neutral defect's spread carrier counts as given up. The screening length is 2π times the in-plane polarisability. One-electron levels are Kohn–Sham eigenvalues above that method's valence band, aligned by the far atoms with no charge correction. They're among the ten bands on either side of the last filled one, less those that spread over the cell. Without spin or spin–orbit coupling each holds two electrons. HSE06's solid reservoirs have r²SCAN+rVV10's cells, which are scaled to its own minimum unless they hold layers, chains or molecules. In a limit that is rich in one of the host's elements, the monolayer sets the other's, and no further compound is considered. A method in which the monolayer is unstable against its elements has no such limits. Heights count from the bent sheet, and nearest atoms are in Å from the defect's middle, with z along the normal. Moments are Hirshfeld's. A small v is a vacancy.", "notes": ["In HSE06 the level to the charge +1 lies well inside the valence band, and isn't listed.", "At the charge -1, r²SCAN+rVV10 didn't hold a further electron at the defect.", "At the charge -2, r²SCAN+rVV10 didn't hold a further electron at the defect."], "host_values": {"lattice_constants_Å": {"HSE06": [3.649], "r²SCAN+rVV10": [3.633], "rev-vdW-DF2": [3.629]}, "bonds_in_HSE06_Å": {"Hf–S": [2.55]}, "band_gap_eV": {"HSE06": 2.18, "screened hybrid": 3.05, "r²SCAN+rVV10": 1.63, "rev-vdW-DF2": 1.22, "r²SCAN+rVV10 with spin–orbit coupling": 1.56, "G₀W₀ from r²SCAN, on HSE06's structure": 3.04}, "valence_band_from_the_vacuum_eV": {"HSE06": -7.06, "screened hybrid": -7.5, "r²SCAN+rVV10": -6.71, "rev-vdW-DF2": -6.52, "r²SCAN+rVV10 with spin–orbit coupling": -6.64}, "static_screening_length_in_r²SCAN+rVV10_Å": 101.8, "carriers_trapped_by_the_perfect_sheet": {"about": "In the same cells and methods, the sheet with no defect was searched for a pair of holes or of electrons that traps itself, from joined atoms and broken bonds, and in HSE06 for a single carrier, from a few distortions. A positive depth means that they are lower trapped than in the band, and a negative one that the state is metastable. No barrier to trapping was calculated, and none of this was checked against a measurement.", "states": [{"carriers": "two holes", "structure_in_HSE06": "Of the host's atoms, these have drawn together: S–S from 3.65 to 2.09 Å. Of the host's atoms, these have drawn apart: Hf–S from 2.55 to 3.66 Å (×2). The sheet bends by 0.2 Å across the cell.", "transition": "(+2/0)", "above_the_valence_band_eV": {"HSE06": -0.27, "screened hybrid": 0.06, "r²SCAN+rVV10": -0.7}}]}, "formation_energy_eV_per_formula_unit": {"HSE06": -5.32, "r²SCAN+rVV10": -5.21, "rev-vdW-DF2": -4.72}}, "formation_energy_when_neutral_eV": {"from O₂ gas and α-S": {"HSE06": -2.32, "r²SCAN+rVV10": -2.54, "rev-vdW-DF2": -2.58}, "on the two limits": "They are lower bounds, since a guest's own compounds with the host's elements may form first, which can raise them by several eV.", "Hf-rich, with O from O₂ gas": {"HSE06": -4.98, "r²SCAN+rVV10": -5.15, "rev-vdW-DF2": -4.93}, "S-rich, with O from O₂ gas": {"HSE06": -2.32, "r²SCAN+rVV10": -2.54, "rev-vdW-DF2": -2.58}}, "charge_with_the_Fermi_level_at_mid_gap": {"HSE06": "0", "screened hybrid": "0", "r²SCAN+rVV10": "0", "rev-vdW-DF2": "0"}, "charges_stable_within_the_gap": {"HSE06": [0], "screened hybrid": [0]}, "charge_transition_levels": [{"transition": "(+2/0)", "caution": "Some of these results are doubtful; see the notes after them.", "from_the_vacuum_eV": {"HSE06": -7.44, "screened hybrid": -7.54, "r²SCAN+rVV10": -7.5, "rev-vdW-DF2": -7.39, "r²SCAN+rVV10 with spin–orbit coupling": -7.5}, "above_the_valence_band_eV": {"HSE06": -0.38, "screened hybrid": -0.04, "r²SCAN+rVV10": -0.8, "rev-vdW-DF2": -0.87, "r²SCAN+rVV10 with spin–orbit coupling": -0.86}, "below_the_conduction_band_eV": {"HSE06": 2.56, "screened hybrid": 3.1, "r²SCAN+rVV10": 2.42, "rev-vdW-DF2": 2.09, "r²SCAN+rVV10 with spin–orbit coupling": 2.43}, "notes_on_the_results": {"caution": ["In HSE06 and the screened hybrid the perfect sheet's own level for trapped holes is deeper than this one or within 0.2 eV of it, so in this step the defect holds them little better, if at all. At the charge +2 the carrier is lower when spread over the cell in r²SCAN+rVV10, where a higher state that holds it is counted."]}}], "agreement_of_the_methods": "HSE06, r²SCAN+rVV10 and rev-vdW-DF2 agree on the sign of the formation energy from the elements, and span 0.26 eV, or 10% of the largest. HSE06, screened hybrid, r²SCAN+rVV10 and rev-vdW-DF2 agree on its charge at mid-gap. From the vacuum, the 4 functionals' (+2/0) levels span 0.15 eV, or 7% of HSE06's gap.", "states": [{"charge": 2, "method": "HSE06", "net_spin_μB": 0, "structure": "One O lies 0.68 Å inwards and 0.09 Å sideways from a site of S, with 3 Hf at 2.11 (×2) and 2.13 Å. Of the host's atoms, these have drawn together: S–S from 3.65 to 2.10 Å. Of the host's atoms, these have drawn apart: Hf–S from 2.55 to 3.75 Å and Hf–S from 2.55 to 3.76 Å. The sheet bends by 0.1 Å across the cell.", "Bader_charges_e": ["O -1.36"], "one_electron_levels_in_the_gap_eV": {"HSE06": [], "r²SCAN+rVV10 with spin–orbit coupling": []}, "charge_correction_eV": 1.87, "nearest_atoms": ["O 0.00 0.00 0.78", "Hf -0.06 -1.96 0.00", "Hf -1.73 0.93 0.00", "Hf 1.80 1.04 0.28", "S 1.35 -0.43 -1.81", "S 0.30 1.39 -1.80", "S -1.91 -1.10 -1.50", "S -1.66 3.08 1.32", "S 1.84 -2.98 1.32", "S 3.64 -0.04 1.51", "S 1.78 3.17 1.51", "S -1.76 -3.08 1.42", "S -3.54 0.01 1.43"]}, {"charge": 0, "method": "HSE06", "net_spin_μB": 0, "structure": "One O lies 0.80 Å inwards from a site of S, with 3 Hf at 2.10 Å.", "Bader_charges_e": ["O -1.35"], "one_electron_levels_in_the_gap_eV": {"HSE06": [], "r²SCAN+rVV10 with spin–orbit coupling": []}, "nearest_atoms": ["O 0.00 0.00 0.51", "Hf 0.00 -1.99 -0.16", "Hf 1.72 1.00 -0.16", "Hf -1.73 1.00 -0.16", "S 1.89 -1.09 -1.63", "S 0.00 2.19 -1.63", "S -1.89 -1.09 -1.63", "S 1.77 -3.08 1.32", "S -1.77 -3.08 1.32", "S -3.55 0.01 1.32", "S -1.78 3.07 1.32", "S 3.55 0.01 1.33", "S 1.78 3.07 1.33"], "next_states_found": [{"higher_by_eV": {"HSE06": 4.31}, "net_spin_μB": 2, "structure": "One O lies 0.69 Å inwards and 0.09 Å sideways from a site of S, with 3 Hf at 2.12 (×2) and 2.15 Å. Of the host's atoms, these have drawn together: S–S from 3.65 to 2.10 Å. Of the host's atoms, these have drawn apart: Hf–S from 2.55 to 3.77 Å (×2)."}]}], "run_times": ["r²SCAN+rVV10 single point in our DFT code (36 atoms): 14 s on 4 vCPUs (AMD EPYC).", "r²SCAN+rVV10 rough relaxations of the search, up to eight in turn, in our DFT code, 14 runs (36 atoms): 30 to 809 s each on 4 vCPUs (AMD EPYC, Intel Xeon).", "relaxations with a learned potential, and not DFT (36 atoms): 4 s on one shared H100.", "relaxations with the learned potential PET-MAD, and not DFT (36 atoms): 60 s on 16 vCPUs (Intel Xeon).", "r²SCAN+rVV10 single point in our DFT code, 4 runs (108 atoms): 45 to 90 s each on 16 vCPUs (AMD EPYC).", "r²SCAN+rVV10 relaxation in our DFT code, 6 runs (108 atoms): 77 to 214 s each on 16 vCPUs (AMD EPYC, AMD EPYC 9755, AMD EPYC 9R45, Intel Xeon).", "HSE06 single point in our DFT code (108 atoms): 14 s on one H200.", "HSE06 relaxation in our DFT code, 4 runs (108 atoms): 325 to 872 s each on 16 vCPUs (AMD EPYC, Intel Xeon).", "HSE06 relaxation in our DFT code (108 atoms): 21 s on one H200.", "HSE06 search for a lower electronic state in our DFT code, in which at least one calculation stopped for want of memory (108 atoms): 3,691 s on 16 vCPUs (AMD EPYC 9755).", "HSE06 search for a lower electronic state in our DFT code (108 atoms): 2,082 s on 60 vCPUs (Intel Xeon).", "r²SCAN+rVV10 search for a lower electronic state in our DFT code, 2 runs (108 atoms): 307 to 673 s each on 16 vCPUs (AMD EPYC, Intel Xeon).", "screened hybrid single point in our DFT code (108 atoms): 819 s on 16 vCPUs (AMD EPYC).", "screened hybrid single point with a search for a lower electronic state in our DFT code (108 atoms): 3,340 s on 32 vCPUs (Intel Xeon).", "rev-vdW-DF2 single point in our DFT code (108 atoms): 36 s on 16 vCPUs (AMD EPYC).", "rev-vdW-DF2 relaxation with a search for a lower electronic state in our DFT code, 2 runs (108 atoms): 71 to 197 s each on 16 vCPUs (AMD EPYC, Intel Xeon).", "r²SCAN+rVV10 spin–orbit single point in our DFT code (108 atoms): 107 s on 32 vCPUs (AMD EPYC).", "r²SCAN+rVV10 spin–orbit single point with a search for a lower electronic state in our DFT code, 2 runs (108 atoms): 295 to 1,059 s each on 32 vCPUs (AMD EPYC, Intel Xeon).", "HSE06 search for a lower electronic state in our DFT code (108 atoms): 55 s on one H200.", "screened hybrid single point with a search for a lower electronic state in our DFT code (108 atoms): 56 s on one H200."]}